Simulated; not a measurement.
{"formula": "C5H7N3O4", "space_group": "P-1", "property": "spin–orbit splittings at the band edges", "method": {"name": "r²SCAN with spin–orbit coupling", "program": "dft", "known_error": "In our tests on 11 semiconductors with no atom heavier than tellurium, r²SCAN's split-off energies were typically 5% under the measured ones (in Carrier and Wei, arXiv:cond-mat/0403409), while its gaps are usually too narrow, and its spin splittings have had only one test against measurement (Sakano et al., arXiv:1205.3005)."}, "notes": ["The bands, and so the gap, were made self-consistent with spin–orbit coupling, with no atom moved.", "The crystal has an inversion, which with time reversal keeps every level twofold, so no band's spins are split.", "Coordinates of k are in the reciprocal axes of the conventional cell.", "The remaining notes are on the crystal's structure and ground state.", "In a crystal of molecules, the gap in r²SCAN+rVV10 was typically 35 to 45% narrower than by G₀W₀ in our tests."], "structure": {"cell": {"a": 4.988, "b": 8.504, "c": 8.59, "alpha": 102.87, "beta": 89.7, "gamma": 98.2}, "sites": [["C", "2i", 0.0186, 0.2185, 0.0038], ["C", "2i", 0.1292, 0.6504, 0.9076], ["C", "2i", 0.3028, 0.7809, 0.3821], ["C", "2i", 0.3739, 0.2884, 0.4773], ["C", "2i", 0.4152, 0.8062, 0.535], ["H", "2i", 0.1284, 0.8837, 0.0573], ["H", "2i", 0.1528, 0.1778, 0.0811], ["H", "2i", 0.1397, 0.8312, 0.3381], ["H", "2i", 0.1389, 0.2659, 0.9134], ["H", "2i", 0.1765, 0.5104, 0.7066], ["H", "2i", 0.2393, 0.3034, 0.3854], ["H", "2i", 0.4133, 0.6321, 0.1671], ["O", "2i", 0.0641, 0.5998, 0.7536], ["O", "2i", 0.1322, 0.9758, 0.6628], ["O", "2i", 0.2985, 0.5902, 0.9693], ["O", "2i", 0.465, 0.9268, 0.7989], ["N", "2i", 0.3325, 0.909, 0.6741], ["N", "2i", 0.359, 0.3666, 0.6279], ["N", "2i", 0.4447, 0.6776, 0.2892]], "relaxed_in": "r²SCAN+rVV10", "starting_structure": "a measured one from the Crystallography Open Database"}, "values": {"r²SCAN_gap_without_the_coupling_eV": 3.34, "r²SCAN_gap_with_the_coupling_eV": 3.34, "valence_top_at": "near k = (−0.46, 0.08, 0.5)", "conduction_bottom_at": "near k = (0.46, −0.58, 0.42)", "valence_spin_splitting_meV": 0, "valence_spin_splitting_coefficient_α_eV_Å": 0, "conduction_spin_splitting_meV": 0, "conduction_spin_splitting_coefficient_α_eV_Å": 0}, "ground_state": {"method": "r²SCAN+rVV10", "program": "dft", "energy_above_hull_meV_per_atom": 366, "magnetic_order": "none"}, "notes_on_the_results": {"notes": ["Without the coupling, neither edge is a threefold level that lies clear of the other bands, so no split-off energy is given.", "The remaining notes are on the crystal's structure and ground state.", "Its volume ends 7% smaller than in the measured structure from which it began. The calculation leaves out thermal and zero-point expansion."]}, "run_times": {"this_property": ["r²SCAN single point, 2 runs (38 atoms): 5 s (36 k-points) and 21 s (128 k-points) on 16 vCPUs.", "r²SCAN single point with band energies, 3 runs (38 atoms, 36 k-points): from 7 s (bands at 15 k-points) to 19 s (bands at 108 k-points) on 16 vCPUs (Intel Xeon), summing to 42 s.", "r²SCAN+SOC single point with band energies (38 atoms, 36 k-points, with a search for the band edges over many further k-points): 47 s on 16 vCPUs (Intel Xeon).", "Together these used 31 vCPU-minutes."]}}